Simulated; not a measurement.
{"series": "Competing phases: rutile TiO₂ with 4 In for Ti in 8 formula units, made neutral, in the lowest arrangement found, stress-free", "what_changes": "what makes it neutral", "about": "These values are gathered from the members' own records, and the series may have further members that aren't given here. A pair of members is compared in the methods that have both. The methods disagree on it if two put it in opposite orders, each by more than any stated margin, and it's otherwise too close to tell if one is within that margin. Signs are counted likewise. A percentage is null where the mean size is within the margin. Agreement between methods doesn't show that they're right.", "quantities": [{"quantity": "the anatase phase's energy over the rutile one's, in meV per formula unit", "methods_and_checks": ["DFT in VASP at 0 K, in small ordered cells, from structures that the learned potential PET-MAD proposed. Each functional has its own relaxations, but for HSE06, which is on the r²SCAN+rVV10 structures. Of the checks against measurements that bear on such cells, r²SCAN+rVV10 passed none and missed 1, as the members' records say. A doped cell is one arrangement in one shape of cell, either of which can decide the sign of a change. Every method here puts undoped anatase, brookite and α-PbO₂-type TiO₂ below rutile, though all three are measured to lie above it."], "members": [{"member": "2 O vacancies", "note": "As the cell repeats, its added In atoms form an endless network of sites under 4.7 Å apart. From some starts the learned potential relaxed the rutile cell into another structure, which it put about 250 meV per formula unit lower, so that cell is probably only metastable. The anatase cell is partly rebuilt, since its framework has 4 bonds that the ideal phase lacks.", "r²SCAN+rVV10": -277.1, "PBEsol": -279.2, "LDA": -261.6, "HSE06": -328.5}, {"member": "4 Sb for Ti", "note": "As the cell repeats, its added In and Sb atoms form an endless network of sites under 4.7 Å apart.", "r²SCAN+rVV10": 277.8, "PBEsol": 190.8, "LDA": 237.2, "HSE06": 156.4}, {"member": "4 Ta for Ti", "note": "As the cell repeats, its added In and Ta atoms form an endless network of sites under 4.7 Å apart.", "r²SCAN+rVV10": 84.7, "PBEsol": -2.0, "LDA": 35.3, "HSE06": -35.4}], "agreement": {"margin": 1.5, "all methods": {"on_each_member's_sign": {"agree": 2, "disagree": 1}, "on_each_pair's_order": {"agree": 3, "disagree": 0}}, "PBEsol against r²SCAN+rVV10": {"on_each_member's_sign": {"agree": 2, "disagree": 1}, "on_each_pair's_order": {"agree": 3, "disagree": 0}, "mean_difference": -58.6, "mean_absolute_difference_as_percent_of_the_mean_size": 27.5, "mean_absolute_difference_in_changes_between_members_as_percent_of_their_mean_size": 15.3}, "LDA against r²SCAN+rVV10": {"on_each_member's_sign": {"agree": 3, "disagree": 0}, "on_each_pair's_order": {"agree": 3, "disagree": 0}, "mean_difference": -24.8, "mean_absolute_difference_as_percent_of_the_mean_size": 16.5, "mean_absolute_difference_in_changes_between_members_as_percent_of_their_mean_size": 11.7}, "HSE06 against r²SCAN+rVV10": {"on_each_member's_sign": {"agree": 2, "disagree": 1}, "on_each_pair's_order": {"agree": 3, "disagree": 0}, "mean_difference": -97.6, "mean_absolute_difference_as_percent_of_the_mean_size": 45.8, "mean_absolute_difference_in_changes_between_members_as_percent_of_their_mean_size": 12.6}}}, {"quantity": "the α-PbO₂-type phase's energy over the rutile one's, in meV per formula unit", "methods_and_checks": ["DFT in VASP at 0 K, in small ordered cells, from structures that the learned potential PET-MAD proposed. Each functional has its own relaxations, but for HSE06, which is on the r²SCAN+rVV10 structures. Of the checks against measurements that bear on such cells, r²SCAN+rVV10 passed none and missed 1, as the members' records say. A doped cell is one arrangement in one shape of cell, either of which can decide the sign of a change. Every method here puts undoped anatase, brookite and α-PbO₂-type TiO₂ below rutile, though all three are measured to lie above it."], "members": [{"member": "2 O vacancies", "note": "As the cell repeats, its added In atoms form an endless network of sites under 4.7 Å apart. From some starts the learned potential relaxed the rutile cell into another structure, which it put about 250 meV per formula unit lower, so that cell is probably only metastable. From some starts the learned potential relaxed the α-PbO₂-type cell into another structure, which it put about 136 meV per formula unit lower, so that cell is probably only metastable.", "PBEsol": -191.5}, {"member": "4 Sb for Ti", "note": "As the cell repeats, its added In and Sb atoms form an endless network of sites under 4.7 Å apart.", "r²SCAN+rVV10": -19.2, "PBEsol": -16.4, "LDA": -15.6, "HSE06": -8.2}, {"member": "4 Ta for Ti", "note": "As the cell repeats, its added In and Ta atoms form an endless network of sites under 4.7 Å apart.", "r²SCAN+rVV10": -138.4, "PBEsol": -130.5, "LDA": -138.9, "HSE06": -131.0}], "agreement": {"margin": 1.5, "all methods": {"on_each_member's_sign": {"agree": 2, "disagree": 0}, "on_each_pair's_order": {"agree": 1, "disagree": 0}}, "r²SCAN+rVV10 against PBEsol": {"on_each_member's_sign": {"agree": 2, "disagree": 0}, "on_each_pair's_order": {"agree": 1, "disagree": 0}, "mean_difference": -5.35, "mean_absolute_difference_as_percent_of_the_mean_size": 7.3, "mean_absolute_difference_in_changes_between_members_as_percent_of_their_mean_size": 4.5}, "LDA against PBEsol": {"on_each_member's_sign": {"agree": 2, "disagree": 0}, "on_each_pair's_order": {"agree": 1, "disagree": 0}, "mean_difference": -3.8, "mean_absolute_difference_as_percent_of_the_mean_size": 6.3, "mean_absolute_difference_in_changes_between_members_as_percent_of_their_mean_size": 8.1}, "HSE06 against PBEsol": {"on_each_member's_sign": {"agree": 2, "disagree": 0}, "on_each_pair's_order": {"agree": 1, "disagree": 0}, "mean_difference": 3.85, "mean_absolute_difference_as_percent_of_the_mean_size": 5.9, "mean_absolute_difference_in_changes_between_members_as_percent_of_their_mean_size": 7.6}}}]}